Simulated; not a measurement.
{"formula": "La2Rh3Al9", "space_group": "C2/c", "property": "electric field gradients and quadrupole couplings", "method": {"name": "r²SCAN", "program": "dft", "known_error": "In our tests on 74 crystals, 83 quadrupole couplings of various elements lay typically 10% from the measured ones, and within 25% four times in five, though small ones can be far off."}, "notes": ["The gradients are for atoms at rest. Vzz is the tensor's principal value of largest size. A coupling is the size of eQVzz/h, for the isotope's tabulated quadrupole moment Q (Stone, IAEA, INDC(NDS)-0833, 2021). A site's number counts its element's sites in the structure's order."], "caution": "Some of these results are doubtful; see the notes after them.", "structure": {"cell": {"a": 13.334, "b": 7.621, "c": 10.653, "beta": 114.83}, "sites": [["La", "8f", 0.1687, 0.083, 0.2489], ["Rh", "4c", 0.25, 0.25, 0], ["Rh", "8f", 0.085, 0.2443, 0.5008], ["Al", "4e", 0, 0.3736, 0.25], ["Al", "8f", 0.0597, 0.0874, 0.9271], ["Al", "8f", 0.0965, 0.4163, 0.0429], ["Al", "8f", 0.1016, 0.3191, 0.7472], ["Al", "8f", 0.2236, 0.4185, 0.4316]], "relaxed_in": "r²SCAN", "starting_structure": "a calculated one from the Alexandria database"}, "values": {"sites": {"La": {"Vzz_1e21_V_per_m2": 0.78, "asymmetry": 0.7, "isotope": "139La", "quadrupole_coupling_size_MHz": 3.87, "highest_NQR_line_MHz": 0.787}, "Rh1": {"Vzz_1e21_V_per_m2": 1.49, "asymmetry": 0.6}, "Rh2": {"Vzz_1e21_V_per_m2": null}, "Al1": {"Vzz_1e21_V_per_m2": 1.9, "asymmetry": 0.42, "Vzz_axis": "at 81° to its shortest bond (to Rh)", "isotope": "27Al", "quadrupole_coupling_size_MHz": 6.73, "highest_NQR_line_MHz": 1.95}, "Al2": {"Vzz_1e21_V_per_m2": 2.11, "asymmetry": 0.13, "Vzz_axis": "at 67° to its shortest bond (to Rh)", "isotope": "27Al", "quadrupole_coupling_size_MHz": 7.47, "highest_NQR_line_MHz": 2.23}, "Al3": {"Vzz_1e21_V_per_m2": 4.16, "asymmetry": 0.04, "Vzz_axis": "at 77° to its shortest bond (to Rh)", "isotope": "27Al", "quadrupole_coupling_size_MHz": 14.7, "highest_NQR_line_MHz": 4.42}, "Al4": {"Vzz_1e21_V_per_m2": 1.76, "asymmetry": 0.42, "Vzz_axis": "at 86° to its shortest bond (to Rh)", "isotope": "27Al", "quadrupole_coupling_size_MHz": 6.22, "highest_NQR_line_MHz": 1.81}, "Al5": {"Vzz_1e21_V_per_m2": 2.0, "asymmetry": 0.25, "Vzz_axis": "at 80° to its shortest bond (to Rh)", "isotope": "27Al", "quadrupole_coupling_size_MHz": 7.09, "highest_NQR_line_MHz": 2.1}}}, "ground_state": {"method": "r²SCAN", "program": "dft", "energy_above_hull_meV_per_atom": 0, "magnetic_order": "none"}, "notes_on_the_results": {"notes": ["In 10²¹ V/m², Vzz comes out as −0.87 (asymmetry 0.64) at Rh2. That isn't given as a value, since it changes much with the k-points.", "By Löwdin's projections, Al2's p orbital along the axis of Vzz holds 0.64 electrons, and the two across it 0.75 each on average; Al3's p orbital along the axis of Vzz holds 0.55 electrons, and the two across it 0.77 each on average; Al5's p orbital along the axis of Vzz holds 0.66 electrons, and the two across it 0.75 each on average. These counts move charge from anions to cations, so they compare only between sites with like neighbours, and to about 0.03 electron. In our tests such counts followed large changes of a gradient, but not always those of about 10%.", "At La and Rh1, a coarser mesh of k-points may change the gradient by up to a quarter, or by 0.04 × 10²¹ V/m² where it is small."]}, "run_times": {"this_property": ["r²SCAN single point with electric field gradients, 2 runs (28 atoms): 17 s (240 k-points) and 20 s (108 k-points) on 16 vCPUs.", "r²SCAN single point (28 atoms, 196 k-points): 23 s on 16 vCPUs (AMD EPYC).", "Together these used 16 vCPU-minutes."]}}